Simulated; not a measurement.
{"formula": "LaMgIr2Ga2", "space_group": "P-3m1", "property": "Bader charges", "method": {"name": "r²SCAN, with Bader's analysis of the density", "program": "our DFT code", "known_error": "In our tests on over 100 crystals, our DFT code's and VASP's mean charges of an element differed by 0.01 e in the median, and by about 0.3 e at most, in perchlorates, where our DFT code's match a calculation with all the electrons."}, "notes": ["A Bader charge is not an oxidation state: in a salt it's usually smaller, and in an alloy it also counts how the atoms share the space.", "Our own script averages the atoms' charges, and gives any maximum of the density on a bond between two like atoms of a non-metal or metalloid to those atoms.", "Electrons between the atoms, as in an electride, count as an atom's unless the density has a maximum there.", "The values leave out spin–orbit coupling."], "structure": {"cell": {"a": 4.344, "c": 6.997}, "sites": [["La", "1a", 0, 0, 0], ["Mg", "1b", 0, 0, 0.5], ["Ir", "2d", "1/3", "2/3", 0.3023], ["Ga", "2d", "1/3", "2/3", 0.6856]], "relaxed_in": "r²SCAN", "starting_structure": "a calculated one from the Alexandria database"}, "values": {"mean_charges_e": {"La": 1.63, "Mg": 1.61, "Ir": -1.77, "Ga": 0.16}, "mean_basin_volumes_Å3": {"La": 21.9, "Mg": 5.4, "Ir": 27.8, "Ga": 15.7}}, "ground_state": {"method": "r²SCAN", "program": "our DFT code", "energy_above_hull_meV_per_atom": 2, "magnetic_order": "none"}, "run_times": {"this_property": ["Our DFT code, r²SCAN single point with Bader charges (6 atoms, 972 k-points): 17 s on 4 vCPUs (AMD EPYC)."]}}